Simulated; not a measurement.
{"formula": "Sr3Ag2Sn", "space_group": "Cmmm", "property": "electric field gradients and quadrupole couplings", "method": {"name": "r²SCAN", "program": "dft", "known_error": "In our tests on 74 crystals, 83 quadrupole couplings of various elements lay typically 10% from the measured ones, and within 25% four times in five, though small ones can be far off."}, "notes": ["The gradients are for atoms at rest. Vzz is the tensor's principal value of largest size. A coupling is the size of eQVzz/h, for the isotope's tabulated quadrupole moment Q (Stone, IAEA, INDC(NDS)-0833, 2021). A site's number counts its element's sites in the structure's order.", "Spin–orbit coupling is left out, which can move the gradients at and beside Sn. In our tests it moved some heavy elements' by next to nothing, and Bi's in Bi₂Se₃ by over half."], "caution": "Some of these results are doubtful; see the notes after them.", "values": {"sites": {"Sr1": {"Vzz_1e21_V_per_m2": 4.38, "asymmetry": 0.63, "Vzz_axis": "along b", "isotope": "87Sr", "quadrupole_coupling_size_MHz": 32.3, "highest_NQR_line_MHz": 5.2}, "Sr2": {"Vzz_1e21_V_per_m2": -2.2, "asymmetry": 0.74, "Vzz_axis": "along b", "isotope": "87Sr", "quadrupole_coupling_size_MHz": 16.2, "highest_NQR_line_MHz": 2.57}, "Ag": {"Vzz_1e21_V_per_m2": -2.44, "asymmetry": 0.07}, "Sn": {"Vzz_1e21_V_per_m2": 12.1, "asymmetry": 0.05}}}, "structure": {"cell": {"a": 5.608, "b": 16.81, "c": 3.927}, "sites": [["Sr", "2a", 0, 0, 0], ["Sr", "4i", 0, 0.3317, 0], ["Ag", "4j", 0, 0.167, 0.5], ["Sn", "2c", 0.5, 0, 0.5]], "relaxed_in": "r²SCAN", "starting_structure": "a calculated one from the Alexandria database"}, "ground_state": {"method": "r²SCAN", "program": "dft", "energy_above_hull_meV_per_atom": 98, "magnetic_order": "none"}, "notes_on_the_results": {"notes": ["At Ag and Sn, a coarser mesh of k-points may change the gradient by up to a quarter, or by 0.04 × 10²¹ V/m² where it is small."]}, "run_times": {"this_property": ["r²SCAN single point with electric field gradients, 2 runs (6 atoms): 8 s (1,080 k-points) and 15 s (2,176 k-points) on 16 vCPUs (AMD EPYC)."]}}